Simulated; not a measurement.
{"formula": "NdP3O9·3H2O", "space_group": "P-6", "property": "dielectric response", "method": {"name": "r²SCAN perturbation theory, at 0 K", "program": "our DFT code", "known_error": "In our tests against measurements, in r²SCAN, electronic permittivities of main-group and closed-shell compounds were typically 4% too high (65 crystals), and static ones under 20 were 4% off (85, mostly measured at room temperature); in oxides with 4f in the core, three electronic ones were within 7% and four static ones under 30 were 1 to 22% off, but no tested crystal was molecular or hydrogen-bonded."}, "notes": ["Harmonic stretches of bonds to H lie several per cent above the real ones.", "Any group that turns in the real crystal, and would add to the static permittivity, is held here in one orientation.", "The indices and the reflectance, at normal incidence, hold well below the gap and above the vibrations, and the polarisability is by Clausius and Mossotti's relation. A single permittivity is a mean over directions, and the single index and the reflectance follow from the mean electronic permittivity. The principal indices are listed lowest first, and the birefringence is their spread.", "Tensors have x along a and y in the plane of a and b, and a Born tensor is that of the atom at its site's listed position, with a row for each direction of the field. An element's sites are numbered in the structure's order.", "The listed frequencies are harmonic, at Γ and transverse, with each degenerate set given once. Stability away from Γ wasn't calculated.", "The static permittivity is for a cell that keeps its shape, so it leaves out any part from a piezoelectric strain.", "The remaining notes are on the crystal's structure and ground state.", "Nd is calculated as trivalent, with its 4f electrons held in the core, so their moment and levels are left out. Its PAW file is pslibrary's, regenerated with an added f projector that was set by agreement with VASP.", "The gap in r²SCAN is usually too narrow, but the 4f levels that are left out, above all Pr's and Tb's, can really lie inside a wide gap, and make the real one narrower still."], "structure": {"cell": {"a": 6.657, "c": 6.105}, "sites": [["Nd", "1a", 0, 0, 0], ["H", "6l", 0.0402, 0.4909, 0.1249], ["P", "3k", 0.3848, 0.2772, 0.5], ["O", "3j", 0.0324, 0.3977, 0], ["O", "3k", 0.4764, 0.0964, 0.5], ["O", "6l", 0.2653, 0.2595, 0.2894]], "relaxed_in": "r²SCAN", "starting_structure": "a calculated one from the Materials Project"}, "values": {"static_permittivity": 6.22, "electronic_permittivity": 2.52, "ionic_permittivity": 3.7, "refractive_index": 1.59, "principal_refractive_indices": [1.572, 1.572, 1.621], "birefringence": 0.05, "reflectance_below_the_gap": 0.052, "electronic_polarisability_Å3_per_formula_unit": 18.8, "static_permittivity_tensor": [[6.5, 0, 0], [0, 6.5, 0], [0, 0, 5.67]], "electronic_permittivity_tensor": [[2.47, 0, 0], [0, 2.47, 0], [0, 0, 2.63]], "born_charges_e": [{"site": "Nd", "mean": 4.16, "tensor": [[3.88, 0.23, 0], [-0.23, 3.88, 0], [0, 0, 4.72]]}, {"site": "H", "mean": 0.5, "tensor": [[0.47, -0.1, -0.18], [-0.07, 0.45, 0.13], [-0.15, 0.11, 0.58]]}, {"site": "P", "mean": 3.57, "tensor": [[4.02, 0.17, 0], [0.41, 3.16, 0], [0, 0, 3.52]]}, {"site": "O1", "mean": -0.99, "tensor": [[-0.91, 0.21, 0], [0.17, -1.05, 0], [0, 0, -1.01]]}, {"site": "O2", "mean": -1.72, "tensor": [[-2.99, 0.66, 0], [0.54, -1.22, 0], [0, 0, -0.94]]}, {"site": "O3", "mean": -1.62, "tensor": [[-1.49, -0.3, -0.66], [-0.29, -1.23, -0.27], [-0.51, -0.19, -2.15]]}], "infrared_active_frequencies_cm-1": [86, 112, 133, 164, 250, 270, 302, 305, 358, 389, 436, 472, 488, 576, 752, 1024, 1105, 1266, 1652, 3686, 3734], "permittivity_that_each_adds": [0.0, 0.29, 1.04, 0.57, 0.06, 0.05, 0.08, 0.07, 0.14, 0.09, 0.41, 0.08, 0.28, 0.0, 0.1, 0.23, 0.02, 0.13, 0.02, 0.01, 0.01], "other_optical_frequencies_cm-1": [63, 117, 147, 170, 221, 277, 303, 351, 366, 439, 475, 500, 598, 622, 661, 922, 1176, 1249, 1646, 3690, 3732], "highest_polar_longitudinal_frequency_cm-1": 3755}, "ground_state": {"method": "r²SCAN", "program": "our DFT code", "energy_above_hull_meV_per_atom": 32, "magnetic_order_without_4f_moments": "none"}, "notes_on_the_results": {"notes": ["Of the 3.70 that the ions add to the mean permittivity, 1.04 comes from the vibration at 133 cm⁻¹ (kinetic energy 51% Nd, 33% O and 14% P), 0.57 from that at 164 cm⁻¹ (64% Nd and 26% O) and 0.41 from that at 436 cm⁻¹ (90% H). The lowest vibration that adds 0.1 or more is at 112 cm⁻¹ (93% O), and adds 0.29. The polar vibrations' mean frequency, weighted by what each adds and taken over inverse squares, is 181 cm⁻¹.", "The lowest optical vibration's kinetic energy is 86% O, and the highest one's 93% H."]}, "run_times": {"this_property": ["Our DFT code, r²SCAN DFPT Γ-point phonons, permittivity and Born charges with their ground state (22 atoms, 4×4×4 k-mesh): 5.2 min on 16 vCPUs (AMD EPYC)."]}}